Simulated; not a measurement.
{"material": "amorphous SiO₂/largely crystalline HfO₂ with an oxide layer of 50% Be and 50% Cs", "family": "dipole layers between amorphous silica and largely crystalline hafnia", "design": {"dopant": "Cs", "codopant": "Be", "share": 50}, "added_cations_1e14_per_cm2": {"Be": 3.63, "Cs": 3.63}, "method": "Learned potentials made this structure. NEP89 quenched the two films, and PET-MAD relaxed them, and then, with every mass set to 25 u, melted the middle of the stack at 5000 K, held it at 3200 K for 4.5 ps, cooled it to 1400 K in 9 ps and then to 100 K, and relaxed it. r²SCAN at 500 eV (PAW, Γ point, dipole correction) then relaxed it for up to 12 steps, towards 0.12 eV/Å. Atoms tagged 0 stayed where the potentials put them, and those tagged 2 moved as one body. The undoped stacks' and crystalline oxides' values were calculated beforehand in the DFT code, with the same PAW files. A threshold shift is the vacuum step of a blank, which is the same stack with a layer of HfO₂, less this stack's.", "check_against_measurements": "This method missed its check: for six elements, differences between mean shifts were 0.32 V off, where 0.25 was allowed and predicting no change gives 0.44. That supports a large change's direction, and not its size. The other quantities are unchecked. No measured shift was compared for Be. No measured shift was compared for Cs.", "limits": "There is no silicon channel, gate metal or fixed charge, and the layer was put at the interface by hand. The potentials have no explicit long-range electrostatics. PET-MAD's energies favour large dipoles more than r²SCAN's do, so it probably exaggerates differences between layers. The slab's free faces can set its gap. The melt's height is fixed by an assumed volume for each oxide, which the added thickness mostly repeats.", "note": "This is one small glass. Its step scatters from glass to glass by 0.6 to 1.2 V, depending on the layer, so only the mean of many is a prediction. A state's shares are as the DFT code divides it among the atoms, and another division would give other shares.", "zero_of_the_shifts": "The blank only adds HfO₂ to HfO₂, which should shift nothing, yet its vacuum step lies 0.26 ± 0.05 V from that of the stack with no layer, for an unknown cause. So the zero of these shifts is unsure by about that much, and those from the blank were mostly more negative than the measured ones.", "threshold_shift_of_all_cells_V": {"mean": -1.373, "standard_error": 0.101, "cells": 124, "mean_from_the_stack_with_no_layer": -1.105}, "r2SCAN": {"vacuum_step_hafnia_less_silica_eV": -1.791, "slab_gap_eV": 2.699, "highest_filled_state_shares": {"O": 0.91, "Si": 0.01, "Hf": 0.0, "Cs": 0.01, "Be": 0.07}, "lowest_empty_state_shares": {"O": 0.41, "Si": 0.0, "Hf": 0.59, "Cs": 0.0, "Be": 0.0}, "threshold_shift_V": 0.368, "largest_force_left_eV_per_angstrom": 0.11, "dopants": {"Be": {"effective_coordination_number": 3.22, "oxygen_bond_angstrom": 1.581, "share_of_its_oxygens_on_Si": 0.55, "share_of_its_oxygens_on_Hf": 0.45}, "Cs": {"effective_coordination_number": 7.58, "oxygen_bond_angstrom": 3.241, "share_of_its_oxygens_on_Si": 0.56, "share_of_its_oxygens_on_Hf": 0.48}}, "Si_O_Si_bridges": 44, "oxygens_on_one_Si": 8, "O_O_bonds": 0}, "structure_from_the_learned_potentials": {"cell_angstrom": [10.5, 10.5, 29.0], "elements": "O O Si O O O O O O Si Si O Si Si Si O O O Si O O O Si O O O Si Si O O Si O O O Si O Si O O Si O O O O O Si O Si O Si Si O O Si Si Si O O O O O Si O O O O Si Si O O O O Hf Hf O Hf O O Hf O Hf O O Hf Hf O Hf O Hf O O O O O O Hf O O O O O Hf O Hf O O Hf Hf O O Hf O O O O O O O O O Hf O O O O Hf O O Hf Hf Hf O O Hf O Hf Hf O O O O O Hf O O Cs O Be O Be Be Cs O Cs O Be O Cs", "tags": "10000100011111010100010000011110100100011101110110011100100100010010101011121212111122212122221111112211112121212221212212112212111122222222112211111111111111", "positions_angstrom": [[5.476, 4.634, 10.184], [2.27, 1.735, 8.409], [4.449, 5.534, 6.212], [8.019, 7.15, 5.219], [8.524, 3.012, 6.444], [10.439, 5.371, 10.458], [5.318, 6.712, 5.471], [0.569, 9.319, 8.659], [6.514, 10.289, 7.709], [2.842, 0.734, 9.634], [3.078, 7.242, 11.803], [5.768, 8.754, 9.696], [0.056, 3.145, 12.786], [2.468, 10.266, 12.528], [6.81, 8.898, 8.527], [9.617, 4.292, 13.442], [5.598, 1.404, 5.846], [8.343, 9.038, 9.167], [6.651, 0.181, 6.111], [6.735, 7.722, 7.417], [9.37, 0.597, 7.863], [5.541, 6.816, 14.701], [8.494, 4.187, 7.556], [1.124, 5.967, 8.335], [9.398, 8.479, 6.91], [2.342, 7.92, 7.188], [1.857, 1.486, 6.822], [9.53, 4.023, 10.215], [3.904, 0.517, 12.7], [3.05, 5.781, 12.579], [6.408, 5.566, 14.143], [7.057, 4.287, 8.257], [4.032, 3.177, 12.169], [2.818, 5.676, 6.118], [5.484, 4.293, 8.601], [1.594, 3.658, 12.789], [4.62, 2.615, 6.344], [8.17, 0.663, 5.675], [8.886, 5.684, 7.14], [6.046, 8.146, 11.173], [2.532, 8.59, 12.529], [7.014, 6.821, 10.938], [1.88, 10.378, 6.59], [4.621, 7.504, 11.552], [10.11, 2.89, 11.215], [1.425, 5.703, 9.893], [4.791, 5.529, 7.807], [2.837, 4.25, 11.962], [4.164, 1.426, 10.23], [1.972, 9.331, 7.823], [1.638, 6.504, 6.868], [8.05, 4.423, 10.727], [1.678, 10.49, 13.886], [6.705, 5.226, 11.106], [9.27, 1.555, 6.54], [6.573, 7.714, 5.797], [2.062, 7.058, 10.531], [0.367, 1.914, 6.263], [4.869, 4.063, 5.612], [6.182, 1.482, 12.036], [4.868, 2.918, 7.946], [9.285, 6.987, 6.258], [3.149, 9.836, 8.815], [6.211, 5.046, 12.631], [9.59, 3.572, 8.584], [6.321, 9.27, 5.325], [4.642, 1.677, 11.778], [9.541, 9.507, 8.166], [1.97, 0.29, 11.005], [3.066, 2.214, 6.024], [2.421, 4.492, 10.378], [0.346, 6.641, 5.866], [4.89, 2.216, 19.604], [9.772, 2.062, 17.106], [6.53, 8.738, 20.087], [3.044, 0.666, 22.244], [7.888, 6.334, 14.403], [8.294, 9.758, 21.765], [1.198, 9.118, 19.768], [6.543, 7.353, 23.778], [7.942, 4.4, 19.527], [6.596, 4.295, 15.121], [9.961, 5.077, 19.947], [6.749, 7.314, 18.707], [10.044, 5.914, 22.255], [3.04, 4.54, 23.728], [8.297, 3.249, 23.351], [8.728, 0.409, 17.754], [4.795, 8.501, 23.349], [10.488, 1.844, 13.709], [1.295, 7.03, 21.962], [4.792, 1.784, 21.958], [4.794, 7.032, 21.96], [3.042, 9.79, 23.712], [6.123, 3.581, 19.166], [8.141, 10.134, 19.595], [8.316, 8.547, 18.351], [9.992, 0.244, 15.502], [6.435, 0.788, 20.074], [0.123, 7.628, 19.325], [10.042, 7.352, 23.778], [3.044, 5.913, 22.255], [3.302, 0.469, 20.064], [1.239, 3.991, 19.655], [8.654, 2.443, 15.454], [10.05, 0.025, 20.161], [6.543, 5.916, 22.252], [4.527, 9.252, 19.725], [10.048, 2.099, 23.771], [8.653, 2.941, 18.467], [8.294, 8.504, 23.35], [1.547, 5.324, 18.303], [8.299, 4.508, 21.772], [1.298, 1.784, 21.953], [1.289, 9.755, 21.764], [1.739, 9.955, 18.049], [6.546, 9.796, 23.721], [10.263, 7.602, 16.506], [4.799, 9.756, 21.766], [10.049, 4.542, 23.729], [2.329, 1.324, 18.023], [3.044, 2.096, 23.778], [6.635, 5.972, 20.164], [8.151, 0.443, 13.47], [4.789, 4.506, 21.772], [4.793, 3.249, 23.353], [0.692, 2.332, 18.724], [6.544, 4.542, 23.723], [9.097, 9.224, 16.505], [10.225, 6.202, 17.942], [8.713, 4.432, 15.172], [3.07, 3.137, 19.508], [8.292, 7.033, 21.961], [10.046, 0.664, 22.245], [6.544, 2.102, 23.774], [1.294, 8.499, 23.349], [6.544, 0.667, 22.246], [3.046, 7.35, 23.781], [10.043, 9.794, 23.72], [8.295, 1.784, 21.958], [2.977, 8.188, 20.126], [4.341, 1.468, 17.824], [1.297, 3.248, 23.351], [1.294, 4.504, 21.77], [1.403, 1.703, 16.274], [3.79, 4.531, 16.456], [10.036, 4.48, 16.616], [0.847, 0.937, 14.815], [5.012, 8.064, 18.118], [6.936, 7.545, 14.956], [7.052, 0.248, 12.49], [9.613, 8.423, 12.272], [8.127, 5.829, 18.04], [5.959, 1.204, 15.326], [6.678, 9.224, 12.136], [9.125, 1.172, 14.325], [7.434, 8.739, 15.674], [2.823, 8.295, 15.76]]}, "structure_after_r2SCAN": {"cell_angstrom": [10.5, 10.5, 29.0], "elements": "O O Si O O O O O O Si Si O Si Si Si O O O Si O O O Si O O O Si Si O O Si O O O Si O Si O O Si O O O O O Si O Si O Si Si O O Si Si Si O O O O O Si O O O O Si Si O O O O Hf Hf O Hf O O Hf O Hf O O Hf Hf O Hf O Hf O O O O O O Hf O O O O O Hf O Hf O O Hf Hf O O Hf O O O O O O O O O Hf O O O O Hf O O Hf Hf Hf O O Hf O Hf Hf O O O O O Hf O O Cs O Be O Be Be Cs O Cs O Be O Cs", "tags": "10000100011111010100010000011110100100011101110110011100100100010010101011121212111122212122221111112211112121212221212212112212111122222222112211111111111111", "positions_angstrom": [[5.439, 4.585, 10.176], [2.27, 1.735, 8.409], [4.449, 5.534, 6.212], [8.019, 7.15, 5.219], [8.524, 3.012, 6.444], [10.364, 5.365, 10.444], [5.318, 6.712, 5.471], [0.569, 9.319, 8.659], [6.514, 10.289, 7.709], [2.81, 0.725, 9.628], [3.019, 7.192, 11.773], [5.757, 8.729, 9.681], [-0.017, 3.094, 12.748], [2.384, 10.235, 12.488], [6.81, 8.898, 8.527], [9.531, 4.24, 13.382], [5.598, 1.404, 5.846], [8.34, 9.036, 9.166], [6.651, 0.181, 6.111], [6.735, 7.722, 7.417], [9.37, 0.597, 7.863], [5.337, 6.769, 14.543], [8.494, 4.187, 7.556], [1.124, 5.967, 8.335], [9.398, 8.479, 6.91], [2.342, 7.92, 7.188], [1.857, 1.486, 6.822], [9.491, 3.997, 10.206], [3.763, 0.561, 12.73], [2.943, 5.758, 12.593], [6.211, 5.488, 14.093], [7.057, 4.287, 8.257], [3.966, 3.181, 12.167], [2.818, 5.676, 6.118], [5.484, 4.293, 8.601], [1.522, 3.602, 12.796], [4.62, 2.615, 6.344], [8.17, 0.663, 5.675], [8.886, 5.684, 7.14], [5.956, 8.046, 11.134], [2.593, 8.578, 12.49], [6.974, 6.756, 10.93], [1.88, 10.378, 6.59], [4.544, 7.323, 11.381], [10.097, 2.849, 11.167], [1.353, 5.69, 9.895], [4.791, 5.529, 7.807], [2.749, 4.229, 11.969], [4.113, 1.42, 10.246], [1.972, 9.331, 7.823], [1.638, 6.504, 6.868], [8.006, 4.346, 10.736], [1.505, 10.37, 13.8], [6.666, 5.16, 11.097], [9.27, 1.555, 6.54], [6.573, 7.714, 5.797], [1.951, 7.048, 10.552], [0.367, 1.914, 6.263], [4.869, 4.063, 5.612], [6.078, 1.414, 12.059], [4.868, 2.918, 7.946], [9.285, 6.987, 6.258], [3.149, 9.836, 8.815], [6.126, 4.928, 12.591], [9.59, 3.572, 8.584], [6.321, 9.27, 5.325], [4.549, 1.674, 11.797], [9.541, 9.507, 8.166], [1.91, 0.261, 10.968], [3.066, 2.214, 6.024], [2.344, 4.479, 10.387], [0.346, 6.641, 5.866], [4.559, 2.009, 19.448], [9.485, 1.906, 16.917], [6.175, 8.539, 19.855], [2.677, 0.408, 22.017], [7.694, 6.25, 14.325], [7.927, 9.5, 21.539], [0.878, 8.951, 19.537], [6.175, 7.095, 23.552], [7.598, 4.205, 19.292], [6.367, 4.24, 15.1], [9.611, 4.868, 19.743], [6.43, 7.13, 18.491], [9.676, 5.656, 22.029], [2.673, 4.282, 23.502], [7.93, 2.991, 23.125], [8.394, 0.254, 17.562], [4.428, 8.243, 23.123], [10.362, 1.769, 13.627], [0.928, 6.772, 21.736], [4.425, 1.527, 21.732], [4.427, 6.774, 21.734], [2.674, 9.532, 23.485], [5.766, 3.36, 18.931], [7.803, 9.943, 19.363], [8.003, 8.366, 18.131], [9.794, 0.151, 15.4], [6.07, 0.566, 19.872], [-0.217, 7.459, 19.157], [9.675, 7.094, 23.551], [2.677, 5.655, 22.029], [2.88, 0.247, 19.886], [0.891, 3.796, 19.434], [8.411, 2.331, 15.237], [9.696, -0.172, 19.948], [6.176, 5.658, 22.026], [4.2, 9.091, 19.454], [9.68, 1.842, 23.545], [8.3, 2.744, 18.26], [7.927, 8.246, 23.124], [1.244, 5.185, 18.158], [7.932, 4.25, 21.546], [0.931, 1.526, 21.727], [0.922, 9.498, 21.538], [1.325, 9.814, 17.808], [6.179, 9.538, 23.495], [9.976, 7.43, 16.319], [4.432, 9.499, 21.539], [9.681, 4.284, 23.503], [2.029, 1.157, 17.844], [2.677, 1.838, 23.552], [6.267, 5.759, 19.924], [8.091, 0.295, 13.301], [4.422, 4.248, 21.546], [4.426, 2.991, 23.127], [0.346, 2.132, 18.534], [6.177, 4.285, 23.497], [8.86, 9.104, 16.33], [9.915, 6.055, 17.77], [8.499, 4.318, 15.044], [2.731, 2.919, 19.242], [7.925, 6.775, 21.734], [9.679, 0.407, 22.019], [6.177, 1.845, 23.548], [0.927, 8.242, 23.123], [6.177, 0.409, 22.02], [2.679, 7.092, 23.555], [9.676, 9.536, 23.494], [7.928, 1.526, 21.732], [2.656, 8.009, 19.828], [4.068, 1.102, 17.727], [0.929, 2.991, 23.125], [0.927, 4.247, 21.544], [1.213, 1.608, 16.101], [3.758, 4.559, 16.637], [9.773, 4.268, 16.52], [0.683, 0.84, 14.712], [4.7, 7.865, 17.868], [6.735, 7.512, 14.732], [6.908, 0.136, 12.439], [9.529, 8.394, 12.241], [7.816, 5.646, 17.823], [5.733, 1.056, 15.242], [6.465, 9.112, 12.178], [8.974, 1.085, 14.177], [7.222, 8.72, 15.433], [2.552, 8.083, 15.562]]}, "run_times": ["melt and quench of 2 cells with the learned potential PET-MAD, 64 runs (158 atoms): 2,095 to 4,221 s each on 4 vCPUs (AMD EPYC, Intel Xeon).", "r²SCAN relaxation, 125 runs (158 atoms): 93 to 1,151 s each on 16 vCPUs (AMD EPYC, Intel Xeon).", "HSE06 single point, 4 runs (158 atoms): 336 to 896 s each on 16 vCPUs (AMD EPYC, Intel Xeon)."]}